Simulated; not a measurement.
{"formula": "Cu3Au8Ga2", "space_group": "P2/m", "property": "plasma frequency and Fermi velocity", "method": {"name": "r²SCAN", "program": "The DFT code and BoltzTraP2 26.3.1", "known_error": "In our tests on 28 metals, its plasma frequencies missed the measured ones by 13% in the median and were mostly too high, most of all in the magnets Fe and FeSn, at 1.7 and 2.6 times the measured."}, "notes": ["BoltzTraP2 interpolated the bands from 15238 irreducible k-points. The sums over the Fermi surface are at 300 K, without spin–orbit coupling. The plasma frequency is Drude's, unscreened. All electrons are taken to have one mean free path λ, which isn't calculated. Correlations that make electrons heavier are left out."], "structure": {"cell": {"a": 8.037, "b": 3.978, "c": 8.062, "beta": 119.35}, "sites": [["Cu", "1a", 0, 0, 0], ["Cu", "2n", 0.2366, 0.5, 0.2362], ["Au", "2m", 0.1246, 0, 0.3777], ["Au", "2m", 0.3785, 0, 0.1241], ["Au", "2n", 0.1331, 0.5, 0.8675], ["Au", "2n", 0.387, 0.5, 0.6124], ["Ga", "2m", 0.2557, 0, 0.7423]], "relaxed_in": "r²SCAN", "starting_structure": "a calculated one from the Alexandria database"}, "values": {"plasma_frequency_eV": 6.51, "rms_fermi_velocity_1e5_m_per_s": 9.11, "resistivity_times_mean_free_path_1e-16_ohm_m2": 11.2, "lowest_plasma_frequency_eV": 6.08, "highest_plasma_frequency_eV": 6.79, "resistivity_times_mean_free_path_along_best_axis_1e-16_ohm_m2": 10.3, "resistivity_times_mean_free_path_along_worst_axis_1e-16_ohm_m2": 13.2}, "ground_state": {"method": "r²SCAN", "program": "dft", "energy_above_hull_meV_per_atom": 61, "magnetic_order": "none"}, "notes_on_the_results": {"notes": ["The plasma frequency is 6.79 eV along [101], 6.65 along b and 6.08 along [10−1], with a root mean square of 6.51. On their own k-mesh, these sums have 0.34 states per eV and atom at the Fermi level.", "The resistivity times λ is 10.3 × 10⁻¹⁶ Ω m² along [101], 10.6 along b and 13.2 along [10−1], with a harmonic mean of 11.2.", "The remaining notes are on the crystal's structure and ground state.", "The crystal's structure is within 0.1 Å of space group Cmmm."]}, "run_times": {"this_property": ["r²SCAN single point with band energies, 39 runs (13 atoms, 200 k-points): from 9 s (bands at 104 k-points) to 2.4 min (bands at 726 k-points) on 16 vCPUs, summing to 30 min.", "BoltzTraP2, band interpolation and Boltzmann transport, 4 runs (13 atoms, 8 bands): from 12 s (104 irreducible k-points) to 28 s (1,898 irreducible k-points) on 4 vCPUs (Intel Xeon), summing to 79 s.", "BoltzTraP2, band interpolation and Boltzmann transport, 2 runs (13 atoms, 8 bands): 68 s (5,208 irreducible k-points) and 14 min (15,238 irreducible k-points) on 32 vCPUs.", "Together these used 16 vCPU-hours."]}}